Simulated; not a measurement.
{"material": "amorphous Zn₄₆In₃₈Hf₁₆ oxide", "family": "amorphous oxide semiconductors", "design": {"base": "Zn", "second": "In", "second_percent": 38, "third": "Hf", "third_percent": 16, "fourth": null, "fourth_percent": 0}, "nominal_atomic_percent": {"Hf": 6.81, "In": 16.17, "O": 57.45, "Zn": 19.57}, "method": "One cell of this glass, which learned potentials quenched from the melt and DFT then relaxed. One cell's values scatter about the glass's. Springs kept the hot anions from pairing. So fast a quench leaves more disorder than a real glass has, and the composition may really crystallise or unmix. VASP then calculated the cells in r²SCAN+rVV10 at one k-point, without spin. A cell counts as relaxed if no force is over 0.15 eV/Å. A learned potential proposes how the ions follow a strain or a field, and directions in which it slides are pinned. That can leave one cell's modulus a fifth too high. The moduli are Voigt's averages, an upper bound. Neighbours are counted within 1.32 times the cation's usual distance to its three nearest anions, and their means are over the cations. The mean bond length averages each kind of bond's median. The formation energy is from the elements' crystals and molecules, whose runs had their own cutoff and k-meshes, with no correction. The electrons' responses are plain r²SCAN's. ε∞ is from our DFT code, by perturbation theory on a 3×3×3 mesh, with the cells as VASP had relaxed them. The ions' part of κ is VASP's, with Born charges from a finite field at one k-point. The spectrum is VASP's, of independent electrons on a 3×3×3 mesh, with the empty bands raised by HSE06's shift. Tauc's line is fitted where α is 30,000 to 200,000 per cm, and no gap is given where it ends well below the cells' lowest transitions. The index is at 633 nm, from our DFT code's ε∞, with that spectrum's dispersion.", "check_against_measurements": {"summary": "Against measurements on dense films and bulk glasses of oxides and oxynitrides, this method's mean error, and its root-mean-square error in a change, were: density 1% low and 5% (45 cases); Young's modulus 18% low and 21% (29 cases); index 1% high and 3% (34 cases); dielectric constant κ 3% low and 37% (76 cases); Tauc gap 13% low and 23% (31 cases, and 1 with no value). Over amorphous materials of all sorts, they were 1% high and 2% for 50 bond lengths, and 1% high and 13% for 53 coordination numbers. No formation energy or thermal conductivity was compared. Those cases had ε∞ from VASP's finite field at one k-point, so the index and κ with our DFT code's ε∞ haven't been compared with measurements.", "properties": {"density": {"bar": "met", "least_change_taken_as_resolved": "12%"}, "Young's modulus": {"bar": "missed, with an error in a change of 21% (23% among films), against a bar of 11% and 64% for predicting no change", "least_change_taken_as_resolved": "26%"}, "refractive index": {"bar": "missed, with an error in a change of 4.1% among films, against a bar of 3.5% and 19% for predicting no change", "least_change_taken_as_resolved": "7%"}, "dielectric constant κ": {"bar": "missed, with an error in a change of 37% (45% among films), against a bar of 15% and 90% for predicting no change", "least_change_taken_as_resolved": "57%"}, "mean bond length": {"bar": "missed, with an error in a change of 2.7% among films, against a bar of 2% and 22% for predicting no change", "least_change_taken_as_resolved": "4%"}, "mean coordination number": {"bar": "missed, with an error in a change of 13% (15% among films), against a bar of 10% and 69% for predicting no change", "least_change_taken_as_resolved": "17%"}}}, "atoms_in_the_cell": {"Hf": 7, "In": 16, "O": 58, "Zn": 20}, "density_g_per_cm3": 6.729, "youngs_modulus_gpa": 105.327, "mean_coordination": 4.884, "mean_bond_length_angstrom": 2.063, "formation_energy_ev_per_atom": -2.087, "static_dielectric_constant": 14.731, "refractive_index": 2.105, "bulk_modulus_gpa": 111.913, "shear_modulus_gpa": 39.209, "electronic_dielectric_constant": 4.224, "hse06_gap_between_levels_at_gamma_ev": 2.826, "failures": [], "structure_from_the_learned_potential": {"cubic_cell_side_angstrom": 10.973, "positions_angstrom": {"Hf": [[0.113, 3.277, 7.367], [6.74, 2.236, 2.602], [2.645, 0.986, 5.436], [1.312, 1.693, 2.508], [6.93, 0.118, 10.61], [0.165, 10.841, 7.098], [4.088, 1.591, 0.671]], "In": [[9.518, 5.789, 9.734], [4.697, 5.451, 0.091], [5.014, 10.129, 3.338], [9.79, 3.885, 1.741], [0.503, 9.216, 9.836], [0.601, 5.022, 4.157], [5.846, 4.562, 5.548], [4.185, 6.809, 3.469], [8.02, 1.816, 7.52], [4.692, 3.283, 8.219], [8.054, 10.257, 5.007], [6.08, 6.443, 8.348], [2.015, 8.838, 4.382], [2.588, 6.017, 6.287], [0.074, 1.416, 10.06], [9.838, 7.542, 5.22]], "O": [[2.819, 5.312, 4.099], [7.657, 9.638, 0.959], [7.995, 7.117, 9.267], [10.308, 10.602, 10.835], [8.85, 4.215, 10.86], [2.525, 2.36, 4.027], [5.001, 10.791, 10.851], [10.884, 3.095, 3.487], [1.022, 1.645, 6.47], [0.88, 7.207, 5.064], [7.052, 1.767, 9.372], [3.777, 1.799, 6.967], [9.293, 2.903, 6.154], [4.891, 5.405, 2.087], [7.176, 5.747, 6.673], [6.602, 9.024, 3.987], [7.904, 3.885, 2.671], [1.341, 0.082, 8.925], [1.696, 10.915, 3.786], [6.973, 0.227, 6.576], [8.302, 8.448, 6.258], [0.162, 5.44, 2.105], [2.733, 5.319, 10.561], [7.849, 1.39, 1.026], [10.425, 9.163, 8.024], [0.318, 2.611, 0.802], [6.067, 6.24, 4.261], [10.376, 0.766, 2.623], [4.151, 10.058, 8.338], [3.736, 2.208, 9.746], [4.368, 5.04, 7.023], [2.844, 2.998, 1.542], [4.43, 0.036, 5.076], [0.964, 3.144, 9.162], [7.322, 9.827, 9.14], [5.579, 8.097, 7.175], [5.656, 2.964, 0.855], [5.287, 7.4, 10.244], [5.175, 0.883, 2.318], [2.42, 7.294, 7.914], [9.305, 8.91, 3.686], [7.68, 6.857, 1.461], [0.052, 7.12, 10.44], [1.889, 10.063, 6.246], [9.972, 1.343, 8.201], [2.397, 8.632, 10.622], [5.841, 4.631, 9.503], [9.557, 5.598, 4.718], [2.375, 0.48, 1.143], [1.139, 4.507, 6.203], [5.432, 3.107, 4.086], [3.653, 8.722, 2.679], [0.891, 8.67, 2.388], [7.745, 1.14, 3.97], [3.576, 7.771, 5.295], [9.863, 4.815, 7.985], [6.32, 2.931, 6.838], [9.999, 10.965, 5.443]], "Zn": [[3.502, 8.706, 7.103], [6.909, 5.526, 2.567], [8.818, 4.842, 6.311], [10.798, 10.083, 3.403], [3.717, 3.76, 3.195], [9.619, 1.86, 4.437], [2.325, 9.549, 1.383], [4.23, 9.085, 10.035], [7.155, 3.338, 10.556], [1.785, 3.728, 10.886], [7.155, 7.916, 10.889], [5.573, 1.474, 5.71], [3.145, 0.715, 8.573], [8.576, 8.68, 8.199], [7.831, 8.395, 2.535], [5.986, 9.957, 7.69], [6.594, 7.575, 5.601], [2.048, 6.82, 9.686], [9.179, 10.959, 1.374], [0.291, 7.152, 1.439]]}}, "structure_relaxed_by_dft": {"cubic_cell_side_angstrom": 10.951, "positions_angstrom": {"Hf": [[0.115, 3.273, 7.361], [6.719, 2.257, 2.591], [2.652, 0.987, 5.431], [1.298, 1.703, 2.518], [6.888, 0.109, 10.584], [0.162, 10.815, 7.083], [4.052, 1.597, 0.664]], "In": [[9.493, 5.787, 9.736], [4.725, 5.316, 0.109], [5.031, 10.119, 3.291], [9.771, 3.883, 1.747], [0.503, 9.16, 9.785], [0.604, 5.028, 4.153], [5.845, 4.567, 5.537], [4.184, 6.811, 3.451], [8.002, 1.799, 7.504], [4.719, 3.255, 8.194], [8.032, 10.234, 4.987], [6.059, 6.426, 8.344], [2.029, 8.831, 4.355], [2.593, 6.013, 6.275], [0.076, 1.381, 10.063], [9.839, 7.542, 5.257]], "O": [[2.818, 5.321, 4.094], [7.595, 9.624, 0.98], [7.969, 7.105, 9.258], [10.271, 10.532, 10.803], [8.84, 4.196, 10.843], [2.516, 2.366, 4.027], [4.957, 10.758, 10.851], [10.865, 3.101, 3.49], [1.029, 1.639, 6.472], [0.889, 7.204, 5.05], [6.986, 1.751, 9.335], [3.787, 1.786, 6.953], [9.284, 2.895, 6.156], [4.899, 5.405, 2.1], [7.167, 5.743, 6.673], [6.59, 8.995, 3.966], [7.894, 3.888, 2.681], [1.329, 0.053, 8.904], [1.681, 10.912, 3.772], [6.954, 0.22, 6.55], [8.277, 8.442, 6.246], [0.171, 5.438, 2.095], [2.761, 5.278, 10.542], [7.81, 1.403, 1.001], [10.408, 9.105, 7.966], [0.304, 2.605, 0.805], [6.057, 6.24, 4.256], [10.331, 0.783, 2.621], [4.137, 10.039, 8.333], [3.731, 2.21, 9.721], [4.367, 5.039, 7.021], [2.825, 3.003, 1.55], [4.426, 0.024, 5.037], [0.966, 3.106, 9.15], [7.301, 9.814, 9.119], [5.56, 8.078, 7.172], [5.616, 3.013, 0.842], [5.265, 7.338, 10.241], [5.149, 0.919, 2.306], [2.368, 7.299, 7.893], [9.296, 8.888, 3.704], [7.739, 6.824, 1.442], [0.059, 7.1, 10.414], [1.888, 10.042, 6.22], [9.942, 1.323, 8.2], [2.386, 8.604, 10.594], [5.863, 4.596, 9.46], [9.54, 5.608, 4.712], [2.333, 0.5, 1.11], [1.141, 4.508, 6.199], [5.427, 3.104, 4.079], [3.65, 8.717, 2.657], [0.895, 8.67, 2.387], [7.704, 1.136, 3.95], [3.582, 7.767, 5.282], [9.848, 4.809, 7.991], [6.329, 2.924, 6.799], [9.961, 0.012, 5.439]], "Zn": [[3.483, 8.707, 7.086], [6.916, 5.538, 2.573], [8.808, 4.84, 6.311], [10.771, 10.072, 3.399], [3.712, 3.769, 3.196], [9.593, 1.87, 4.434], [2.321, 9.543, 1.359], [4.223, 9.033, 10.014], [7.162, 3.312, 10.526], [1.757, 3.724, 10.869], [7.121, 7.89, 10.882], [5.581, 1.471, 5.655], [3.127, 0.718, 8.561], [8.547, 8.663, 8.185], [7.85, 8.358, 2.536], [5.954, 9.945, 7.66], [6.581, 7.565, 5.594], [2.094, 6.782, 9.676], [9.151, 10.944, 1.361], [0.291, 7.157, 1.437]]}}, "run_times": ["r²SCAN response to a field in our DFT code, 3 runs (96 to 101 atoms): 28 to 39 s each on one H100."]}